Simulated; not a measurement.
{"formula": "C14H10N2", "space_group": "P2_1/c", "property": "relaxed structure and formation energy", "method": {"name": "r²SCAN+rVV10", "program": "dft", "known_error": "On molecular and organic crystals with hydrogen in our tests, none with a Hubbard U, it put 14 formation energies 0.1 eV per atom below their measured enthalpies, and made volumes 5% too small, on average. Its competing phases and elements may have used any of our builds. Put on one zero, their energies agreed within 0.13 meV per atom in nine of ten, but about one magnetic run in fifty ended in another state."}, "notes": ["The hull is built from a list of measured and predicted phases of these elements, in the same method. Most of those were relaxed by a learned potential and then loosely by DFT, which in a few left the potential's cell as it was.", "The formation energy leaves out zero-point energy, which matters with so much hydrogen, and in our tests those of compounds rich in N–H bonds lay 0.06 to 0.19 eV per atom below their measured enthalpies.", "The cohesive energy is relative to free atoms, and not to free molecules.", "An organic compound can lie far above the hull and still keep, since its bonds change only over high barriers.", "The groups are judged by their atoms' distances, and leave out bonds to metals.", "A label such as C1 counts that element's sites, in the structure's order.", "The formation energy is relative to graphite, H₂ molecules and N₂ molecules.", "Our list of phases has no other structure of this formula, so none was compared.", "In a crystal of molecules, the gap in r²SCAN+rVV10 was typically 35 to 45% narrower than by G₀W₀ in our tests."], "structure": {"cell": {"a": 10.517, "b": 5.505, "c": 8.071, "beta": 98.69}, "sites": [["C", "4e", 0.0086, 0.1054, 0.0479], ["C", "4e", 0.1326, 0.0988, 0.1462], ["C", "4e", 0.1874, 0.6264, 0.602], ["C", "4e", 0.2051, 0.2514, 0.263], ["C", "4e", 0.3112, 0.6946, 0.672], ["C", "4e", 0.3278, 0.1803, 0.3339], ["C", "4e", 0.3801, 0.5404, 0.7886], ["H", "4e", 0.1192, 0.598, 0.9266], ["H", "4e", 0.1664, 0.0762, 0.796], ["H", "4e", 0.3514, 0.6353, 0.1373], ["H", "4e", 0.384, 0.2015, 0.9247], ["H", "4e", 0.4761, 0.5937, 0.8453], ["N", "4e", 0.1, 0.7485, 0.487]], "relaxed_in": "r²SCAN+rVV10", "before_relaxation": {"source": "a measured one from the Crystallography Open Database", "space_group": "P2_1/c", "cell": {"a": 10.756, "b": 5.601, "c": 8.329, "beta": 99.83}, "sites": [["C", "4e", 0.0081, 0.1007, 0.0478], ["C", "4e", 0.1315, 0.0947, 0.1452], ["C", "4e", 0.1855, 0.6226, 0.5992], ["C", "4e", 0.2032, 0.2414, 0.2624], ["C", "4e", 0.3077, 0.6892, 0.6672], ["C", "4e", 0.3238, 0.1721, 0.33], ["C", "4e", 0.3755, 0.5411, 0.7825], ["H", "4e", 0.114, 0.62, 0.9257], ["H", "4e", 0.1677, 0.109, 0.7959], ["H", "4e", 0.3442, 0.66, 0.1342], ["H", "4e", 0.3757, 0.225, 0.9066], ["H", "4e", 0.463, 0.588, 0.8337], ["N", "4e", 0.099, 0.7409, 0.4831]]}}, "values": {"formation_energy_eV_per_atom": 0.009, "energy_above_hull_meV_per_atom": 171, "cohesive_energy_eV_per_atom": 5.41, "band_gap_eV": 2.7, "gap_is_direct": false, "least_direct_gap_eV": 2.73, "density_g_per_cm3": 1.48, "volume_Å3_per_atom": 8.88, "magnetic_order": "none", "covalent_groups_of_non_metals_per_formula_unit": {"C14H10N2": 1}, "dimensions_of_bonding": 0, "is_polar": false, "nearest_neighbours_Å": {"H–N": 1.01, "C–H": 1.08, "C–N": 1.38, "C–C": 1.39}, "neighbours": {"C1 and C3": "1 N at 1.38 Å and 2 C at 1.39 to 1.43 Å", "C2": "3 C (1 at 1.40, 1 at 1.42 and 1 at 1.43 Å)", "C4, C5, C6 and C7": "1 H at 1.08 to 1.09 Å and 2 C at 1.39 to 1.40 Å (C–C–C 118 to 121°)", "H1": "1 N at 1.01 Å", "H2, H3, H4 and H5": "1 C at 1.08 to 1.09 Å", "N": "1 H at 1.01 Å and 2 C at 1.38 Å (C–N–C 108°)"}, "lowest_mixture_of_other_formulas": [{"formula": "C", "share_of_atoms": 0.5}, {"formula": "NH3", "space_group": "P2_13", "share_of_atoms": 0.308, "formation_energy_eV_per_atom": -0.365, "structure_is_from": "the Materials Project"}, {"formula": "CH4", "space_group": "I-43m", "share_of_atoms": 0.192, "formation_energy_eV_per_atom": -0.258, "structure_is_from": "the Materials Project"}], "energy_above_that_mixture_meV_per_atom": 171}, "measured": ["Measured at 296 K: a = 10.756 Å, b = 5.601 Å, c = 8.329 Å and β = 99.83° (Fujisue et al., RSC Adv., 2016; COD 7225352). The relaxed volume is 6.6% smaller. In the measured cell, the relaxed fractional coordinates put every atom but H within 0.07 Å of its measured place, and every H within 0.21 Å. A measured place of H is often rough, above all where it was found with X-rays, which hardly see H and put it too near the atom that it is bonded to.", "Measured: volume 9.51 Å³/atom (296 K, diffraction)."], "notes_on_the_results": {"notes": ["DFT reaches this structure both by itself and after a learned potential has taken the relaxation's first steps. No distortion of lower symmetry was looked for, except any that an order of spins or orbitals brings, so the crystal may be unstable against one.", "Its volume ends 7% smaller than in the measured structure from which it began. The calculation leaves out thermal and zero-point expansion.", "The strongest bonds, judged by their lengths, form separate C₁₄H₁₀N₂ groups, and the shortest contact between those is H–H at 2.20 Å. Between atoms other than H it is C–C at 3.37 Å.", "No moments survive from a start with parallel spins.", "The band gap is indirect, from Γ to a point near k = (0, 0.36, 0). The least direct gap lies at a point near k = (0, 0.3, 0). Here k is in the reciprocal axes of the conventional cell."]}, "run_times": {"relaxation_and_ground_state": ["The learned potential PET-MAD, first guess at the structure, which DFT may not use (52 atoms): 20 s on 4 vCPUs (AMD EPYC).", "r²SCAN+rVV10 single point, 2 runs (52 atoms, spin-polarised): 9 s (24 k-points) and 10 s (18 k-points) on 16 vCPUs (Intel Xeon).", "r²SCAN+rVV10 relaxation, 5 runs (52 atoms): from 8 s (18 k-points, 7 steps) to 27 s (18 k-points, 12 steps) on 16 vCPUs (Intel Xeon), summing to 77 s.", "r²SCAN+rVV10 single point with band energies, 3 runs (52 atoms, 24 k-points): from 12 s (bands at 15 k-points) to 31 s (bands at 72 k-points) on 16 vCPUs (Intel Xeon), summing to 57 s.", "Together these used 42 vCPU-minutes."]}}